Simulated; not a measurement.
{"material": "amorphous SiO₂/largely crystalline HfO₂ with an oxide layer of 50% Ce and 50% Te", "family": "dipole layers between amorphous silica and largely crystalline hafnia", "design": {"dopant": "Ce", "codopant": "Te", "share": 50}, "added_cations_1e14_per_cm2": {"Ce": 3.63, "Te": 3.63}, "method": "Learned potentials made this structure. NEP89 quenched the two films, and PET-MAD relaxed them, and then, with every mass set to 25 u, melted the middle of the stack at 5000 K, held it at 3200 K for 4.5 ps, cooled it to 1400 K in 9 ps and then to 100 K, and relaxed it. r²SCAN at 500 eV (PAW, Γ point, dipole correction) then relaxed it for up to 12 steps, towards 0.12 eV/Å. Atoms tagged 0 stayed where the potentials put them, and those tagged 2 moved as one body. The undoped stacks' and crystalline oxides' values were calculated beforehand in the DFT code, with the same PAW files. A threshold shift is the vacuum step of a blank, which is the same stack with a layer of HfO₂, less this stack's.", "check_against_measurements": "This method missed its check: for six elements, differences between mean shifts were 0.32 V off, where 0.25 was allowed and predicting no change gives 0.44. That supports a large change's direction, and not its size. The other quantities are unchecked. No measured shift was compared for Ce. No measured shift was compared for Te.", "limits": "There is no silicon channel, gate metal or fixed charge, and the layer was put at the interface by hand. The potentials have no explicit long-range electrostatics. PET-MAD's energies favour large dipoles more than r²SCAN's do, so it probably exaggerates differences between layers. The slab's free faces can set its gap. The melt's height is fixed by an assumed volume for each oxide, which the added thickness mostly repeats.", "note": "This is one small glass. Its step scatters from glass to glass by 0.6 to 1.2 V, depending on the layer, so only the mean of many is a prediction. A state's shares are as the DFT code divides it among the atoms, and another division would give other shares.", "zero_of_the_shifts": "The blank only adds HfO₂ to HfO₂, which should shift nothing, yet its vacuum step lies 0.26 ± 0.05 V from that of the stack with no layer, for an unknown cause. So the zero of these shifts is unsure by about that much, and those from the blank were mostly more negative than the measured ones.", "threshold_shift_of_all_cells_V": {"mean": -0.607, "standard_error": 0.07, "cells": 121, "mean_from_the_stack_with_no_layer": -0.352}, "r2SCAN": {"vacuum_step_hafnia_less_silica_eV": -1.224, "slab_gap_eV": 0.87, "highest_filled_state_shares": {"O": 0.79, "Si": 0.03, "Hf": 0.0, "Ce": 0.04, "Te": 0.14}, "lowest_empty_state_shares": {"O": 0.03, "Si": 0.0, "Hf": 0.0, "Ce": 0.96, "Te": 0.0}, "threshold_shift_V": 0.45, "largest_force_left_eV_per_angstrom": 0.104, "dopants": {"Ce": {"effective_coordination_number": 4.61, "oxygen_bond_angstrom": 2.218, "share_of_its_oxygens_on_Si": 0.33, "share_of_its_oxygens_on_Hf": 0.5}, "Te": {"effective_coordination_number": 3.32, "oxygen_bond_angstrom": 1.929, "share_of_its_oxygens_on_Si": 0.64, "share_of_its_oxygens_on_Hf": 0.21}}, "Si_O_Si_bridges": 40, "oxygens_on_one_Si": 16, "O_O_bonds": 0}, "structure_from_the_learned_potentials": {"cell_angstrom": [10.5, 10.5, 30.0], "elements": "O O O O O O Si O O O O Si O Si O O O O O O Si Si O O O Si O O Si Si O O Si O O O Si Si O O O Si O Si O Si O O O O O Si Si Si O O Si Si O Si O Si O Si O O O Si O O O Si O O O Hf O O O Hf Hf Hf O O O Hf Hf O O O O O O O O O O O Hf O O Hf O Hf O Hf O O Hf Hf O O Hf O O Hf Hf Hf O O O O O Hf Hf Hf O O O O O O Hf O O O Hf Hf O O Hf Hf O O Ce O O O Ce Te O Te O O O O O O Te O Ce O Te O O O O Ce", "tags": "100011010110110101000100011010111101001101001011100110001101101100100010121122221211212212122221111112212112212121122112222121111212211211122212111111111111111111111111", "positions_angstrom": [[4.777, 6.684, 13.991], [0.661, 9.747, 8.334], [6.392, 0.08, 6.069], [7.056, 6.276, 7.958], [7.781, 9.557, 10.889], [6.738, 4.291, 9.887], [3.548, 4.322, 8.58], [1.89, 2.867, 14.855], [1.014, 5.761, 5.711], [3.236, 8.986, 12.703], [2.205, 2.018, 19.087], [2.032, 4.522, 6.01], [2.355, 8.15, 9.799], [6.532, 8.897, 10.01], [0.21, 8.219, 6.216], [8.443, 2.28, 9.711], [8.786, 9.761, 7.058], [3.483, 5.594, 9.586], [6.623, 9.384, 8.483], [3.448, 2.837, 9.228], [7.683, 5.137, 8.889], [4.597, 9.617, 12.111], [4.848, 4.446, 7.611], [6.923, 8.059, 6.133], [3.56, 4.6, 5.358], [10.224, 6.452, 9.666], [3.083, 6.522, 11.928], [0.083, 6.417, 8.122], [1.763, 9.728, 9.586], [8.781, 2.547, 8.083], [7.127, 7.384, 10.348], [4.941, 4.575, 12.43], [2.304, 4.333, 15.388], [0.322, 1.054, 15.904], [0.452, 0.403, 5.955], [2.738, 5.085, 13.991], [10.4, 6.648, 6.512], [6.131, 1.59, 6.636], [1.012, 6.002, 10.528], [8.861, 7.573, 12.562], [1.228, 3.154, 5.561], [3.929, 5.652, 13.03], [7.602, 1.926, 7.195], [0.953, 1.858, 6.522], [9.782, 7.954, 10.117], [5.069, 4.354, 6.004], [8.909, 5.569, 9.929], [5.068, 8.99, 10.67], [7.278, 5.397, 13.989], [2.431, 1.623, 7.131], [10.278, 2.245, 7.576], [1.217, 1.437, 14.634], [7.419, 3.075, 10.76], [3.51, 1.493, 8.323], [5.62, 2.829, 5.684], [5.017, 1.381, 7.789], [8.482, 8.043, 11.078], [8.357, 4.243, 13.604], [8.871, 6.285, 6.026], [2.527, 6.637, 10.408], [1.089, 10.294, 10.918], [7.275, 6.494, 6.367], [9.836, 4.895, 13.642], [2.214, 9.3, 13.899], [2.263, 4.556, 7.622], [8.531, 4.134, 7.951], [6.161, 2.162, 11.221], [10.399, 9.663, 6.888], [6.222, 5.468, 5.612], [3.064, 0.186, 9.132], [2.394, 0.318, 14.445], [7.186, 9.444, 6.948], [9.916, 7.375, 15.672], [4.056, 10.198, 24.63], [1.64, 7.312, 18.391], [9.62, 8.111, 20.554], [9.293, 2.552, 22.628], [7.553, 7.758, 24.584], [7.558, 10.201, 24.633], [5.804, 3.799, 24.212], [5.66, 2.191, 20.45], [7.555, 1.141, 23.108], [5.964, 3.826, 17.229], [2.495, 5.06, 19.319], [4.054, 2.505, 24.58], [2.281, 0.043, 20.104], [4.059, 6.385, 23.107], [9.306, 0.021, 22.819], [4.211, 0.637, 11.818], [4.053, 4.948, 24.638], [0.964, 9.017, 20.537], [2.299, 2.545, 22.627], [0.559, 4.945, 24.642], [9.301, 7.799, 22.627], [5.808, 0.022, 22.815], [5.929, 1.154, 18.892], [5.736, 1.68, 13.962], [7.95, 3.762, 19.865], [2.277, 3.342, 20.494], [4.458, 3.679, 19.896], [7.562, 1.439, 21.026], [5.808, 9.05, 24.205], [5.801, 2.549, 22.624], [4.391, 4.87, 18.149], [7.554, 4.95, 24.642], [0.63, 1.487, 17.79], [6.223, 8.909, 19.061], [0.549, 2.503, 24.583], [9.303, 3.8, 24.217], [5.612, 7.703, 20.426], [5.807, 5.27, 22.823], [0.517, 6.506, 21.004], [7.556, 6.388, 23.112], [5.855, 6.048, 19.209], [7.268, 1.323, 16.647], [2.309, 9.047, 24.205], [0.559, 6.382, 23.11], [7.481, 10.44, 18.621], [0.34, 3.807, 20.311], [2.315, 7.794, 22.62], [7.548, 2.507, 24.585], [4.063, 7.756, 24.578], [9.307, 5.273, 22.83], [2.26, 7.316, 20.338], [4.055, 1.136, 23.105], [9.372, 2.391, 20.501], [1.832, 10.286, 18.163], [8.625, 10.411, 13.875], [3.597, 8.91, 19.972], [0.564, 7.753, 24.577], [3.928, 1.218, 20.998], [2.307, 5.267, 22.82], [9.306, 9.052, 24.21], [9.369, 1.336, 18.721], [9.248, 7.031, 18.827], [0.557, 10.194, 24.636], [7.758, 5.609, 19.286], [8.26, 7.472, 16.601], [8.614, 9.632, 20.038], [2.304, 0.019, 22.816], [0.554, 1.135, 23.11], [2.305, 3.799, 24.213], [4.02, 6.554, 21.038], [5.808, 7.798, 22.62], [0.626, 5.444, 18.088], [4.87, 9.636, 16.151], [8.148, 3.551, 12.139], [0.37, 1.464, 13.228], [6.738, 10.373, 14.967], [9.987, 10.455, 12.439], [7.982, 9.371, 16.993], [7.679, 3.17, 16.76], [0.39, 3.471, 17.561], [2.237, 8.162, 15.037], [0.657, 1.234, 21.007], [4.149, 6.757, 17.457], [8.058, 3.181, 14.829], [7.062, 7.832, 15.0], [4.736, 2.353, 12.53], [7.589, 6.87, 20.939], [3.416, 8.63, 17.107], [3.309, 4.186, 16.613], [6.564, 7.06, 13.34], [1.122, 5.364, 15.828], [8.0, 5.586, 17.257], [0.637, 9.124, 13.349], [5.79, 9.334, 13.17], [0.425, 6.657, 14.049]]}, "structure_after_r2SCAN": {"cell_angstrom": [10.5, 10.5, 30.0], "elements": "O O O O O O Si O O O O Si O Si O O O O O O Si Si O O O Si O O Si Si O O Si O O O Si Si O O O Si O Si O Si O O O O O Si Si Si O O Si Si O Si O Si O Si O O O Si O O O Si O O O Hf O O O Hf Hf Hf O O O Hf Hf O O O O O O O O O O O Hf O O Hf O Hf O Hf O O Hf Hf O O Hf O O Hf Hf Hf O O O O O Hf Hf Hf O O O O O O Hf O O O Hf Hf O O Hf Hf O O Ce O O O Ce Te O Te O O O O O O Te O Ce O Te O O O O Ce", "tags": "100011010110110101000100011010111101001101001011100110001101101100100010121122221211212212122221111112212112212121122112222121111212211211122212111111111111111111111111", "positions_angstrom": [[4.837, 6.789, 13.92], [0.661, 9.747, 8.334], [6.392, 0.08, 6.069], [7.056, 6.276, 7.958], [7.821, 9.645, 10.847], [6.716, 4.293, 9.851], [3.548, 4.322, 8.58], [2.05, 2.976, 14.808], [1.014, 5.761, 5.711], [3.243, 9.066, 12.633], [2.338, 2.293, 18.844], [2.032, 4.522, 6.01], [2.37, 8.163, 9.719], [6.549, 8.961, 10.019], [0.21, 8.219, 6.216], [8.444, 2.283, 9.702], [8.786, 9.761, 7.058], [3.469, 5.599, 9.568], [6.623, 9.384, 8.483], [3.448, 2.837, 9.228], [7.683, 5.137, 8.889], [4.598, 9.75, 12.081], [4.848, 4.446, 7.611], [6.923, 8.059, 6.133], [3.56, 4.6, 5.358], [10.215, 6.475, 9.659], [3.167, 6.638, 11.846], [0.083, 6.417, 8.122], [1.776, 9.729, 9.554], [8.781, 2.547, 8.083], [7.143, 7.454, 10.381], [5.065, 4.708, 12.302], [2.324, 4.508, 15.219], [0.385, 1.209, 15.744], [0.452, 0.403, 5.955], [2.852, 5.146, 13.827], [10.4, 6.648, 6.512], [6.131, 1.59, 6.636], [1.01, 6.075, 10.553], [8.993, 7.716, 12.506], [1.228, 3.154, 5.561], [4.037, 5.757, 12.909], [7.602, 1.926, 7.195], [0.953, 1.858, 6.522], [9.782, 7.995, 10.036], [5.069, 4.354, 6.004], [8.902, 5.588, 9.932], [5.088, 9.111, 10.657], [7.305, 5.551, 13.886], [2.431, 1.623, 7.131], [10.278, 2.245, 7.576], [1.325, 1.58, 14.508], [7.399, 3.08, 10.719], [3.51, 1.493, 8.323], [5.62, 2.829, 5.684], [5.017, 1.381, 7.789], [8.522, 8.141, 11.034], [8.361, 4.385, 13.475], [8.871, 6.285, 6.026], [2.539, 6.678, 10.36], [1.132, 10.295, 10.895], [7.275, 6.494, 6.367], [9.834, 5.051, 13.406], [2.246, 9.435, 13.832], [2.263, 4.556, 7.622], [8.531, 4.134, 7.951], [6.143, 2.17, 11.166], [10.399, 9.663, 6.888], [6.222, 5.468, 5.612], [3.064, 0.186, 9.132], [2.493, 0.447, 14.368], [7.186, 9.444, 6.948], [9.962, 7.517, 15.528], [4.199, 10.475, 24.39], [1.734, 7.593, 18.136], [9.768, 8.386, 20.32], [9.435, 2.829, 22.388], [7.695, 8.035, 24.344], [7.701, 10.478, 24.392], [5.946, 4.076, 23.972], [5.805, 2.484, 20.223], [7.698, 1.418, 22.867], [5.923, 4.053, 16.928], [2.586, 5.376, 19.18], [4.196, 2.782, 24.339], [2.44, 0.309, 19.883], [4.201, 6.663, 22.866], [9.448, 0.299, 22.578], [4.154, 0.759, 11.816], [4.195, 5.226, 24.398], [1.108, 9.293, 20.301], [2.441, 2.822, 22.387], [0.701, 5.222, 24.402], [9.443, 8.076, 22.386], [5.95, 0.3, 22.575], [5.989, 1.352, 18.732], [5.738, 1.905, 13.877], [7.975, 3.951, 19.651], [2.364, 3.585, 20.276], [4.515, 3.929, 19.694], [7.691, 1.668, 20.789], [5.95, 9.328, 23.964], [5.944, 2.826, 22.384], [4.493, 5.152, 17.999], [7.696, 5.227, 24.402], [0.729, 1.743, 17.592], [6.427, 9.076, 18.786], [0.691, 2.78, 24.342], [9.445, 4.077, 23.976], [5.77, 7.923, 20.174], [5.95, 5.547, 22.582], [0.656, 6.781, 20.762], [7.698, 6.666, 22.872], [6.03, 6.192, 19.083], [7.311, 1.584, 16.542], [2.452, 9.324, 23.965], [0.702, 6.66, 22.869], [7.596, 10.71, 18.425], [0.412, 4.077, 20.002], [2.457, 8.072, 22.38], [7.69, 2.784, 24.345], [4.205, 8.033, 24.338], [9.449, 5.55, 22.59], [2.399, 7.568, 20.089], [4.198, 1.414, 22.864], [9.484, 2.636, 20.272], [1.975, 10.55, 17.946], [8.706, 10.603, 13.745], [3.73, 9.18, 19.689], [0.706, 8.031, 24.336], [4.062, 1.491, 20.773], [2.45, 5.544, 22.579], [9.449, 9.329, 23.97], [9.471, 1.593, 18.506], [9.385, 7.299, 18.579], [0.699, 10.471, 24.395], [7.926, 5.824, 19.121], [8.401, 7.757, 16.579], [8.762, 9.901, 19.822], [2.446, 0.296, 22.576], [0.697, 1.412, 22.869], [2.447, 4.076, 23.972], [4.159, 6.833, 20.802], [5.951, 8.075, 22.38], [0.824, 5.678, 17.807], [5.031, 9.919, 16.009], [8.124, 3.598, 12.076], [0.515, 1.629, 13.09], [6.801, 10.615, 14.868], [10.054, 10.645, 12.345], [8.163, 9.7, 16.78], [7.682, 3.428, 16.62], [0.474, 3.7, 17.288], [2.297, 8.321, 14.982], [0.806, 1.543, 20.763], [4.281, 7.08, 17.501], [8.138, 3.354, 14.732], [7.096, 7.997, 15.009], [4.72, 2.49, 12.44], [7.755, 7.141, 20.714], [3.494, 8.927, 16.952], [3.194, 4.593, 16.558], [6.605, 7.252, 13.36], [1.071, 5.505, 15.505], [8.006, 5.83, 17.112], [0.661, 9.313, 13.317], [5.792, 9.496, 13.141], [0.382, 6.829, 13.819]]}, "run_times": ["melt and quench of 2 cells with the learned potential PET-MAD, 64 runs (168 atoms): 3,313 to 7,117 s each on 4 vCPUs (AMD EPYC).", "r²SCAN relaxation, 127 runs (168 atoms): 425 to 18,325 s each on 16 vCPUs (AMD EPYC, Intel Xeon).", "HSE06 single point, 4 runs (168 atoms): 764 to 3,109 s each on 16 vCPUs (AMD EPYC, Intel Xeon)."]}